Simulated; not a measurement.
{"formula": "C6H16Cl2N12O", "space_group": "Cmc2_1", "property": "Bader charges", "method": {"name": "r²SCAN+rVV10, with Bader's analysis of the density", "program": "our DFT code", "known_error": "In our tests on over 100 crystals, our DFT code's and VASP's mean charges of an element differed by 0.01 e in the median, and by about 0.3 e at most, in perchlorates, where our DFT code's match a calculation with all the electrons."}, "notes": ["Sites are numbered by element in the order of the structure's list, and are given only where an element's atoms differ by 0.05 e or more.", "A Bader charge is not an oxidation state: in a salt it's usually smaller, and in an alloy it also counts how the atoms share the space.", "Our own script averages the atoms' charges, and gives any maximum of the density on a bond between two like atoms of a non-metal or metalloid to those atoms.", "The remaining notes are on the crystal's structure and ground state.", "In a crystal of molecules, the gap in r²SCAN+rVV10 was typically 35 to 45% narrower than by G₀W₀ in our tests."], "structure": {"cell": {"a": 16.577, "b": 12.138, "c": 6.799}, "sites": [["C", "8b", 0.1949, 0.0859, 0], ["C", "8b", 0.1967, 0.1086, 0.4987], ["C", "8b", 0.1943, 0.4907, 0.1006], ["H", "4a", 0, 0.2635, 0.7194], ["H", "4a", 0, 0.3251, 0.917], ["H", "8b", 0.0895, 0.4204, 0.1938], ["H", "8b", 0.0897, 0.4358, 0.6937], ["H", "8b", 0.0959, 0.171, 0.9198], ["H", "8b", 0.1018, 0.2032, 0.4047], ["H", "8b", 0.0992, 0.0104, 0.4096], ["H", "8b", 0.1762, 0.2515, 1.0145], ["H", "8b", 0.1833, 0.2749, 0.5078], ["O", "4a", 0, 0.3375, 0.7748], ["N", "8b", 0.1192, 0.4923, 0.1673], ["N", "8b", 0.1533, 0.177, 0.9706], ["N", "8b", 0.1583, 0.0119, 0.4555], ["N", "8b", 0.1578, 0.2014, 0.4663], ["N", "8b", 0.2287, 0.3912, 0.0704], ["N", "8b", 0.2306, 0.411, 0.5704], ["Cl", "4a", 0, 0.0744, 0.7354], ["Cl", "4a", 0, 0.2823, 0.2335]], "relaxed_in": "r²SCAN+rVV10", "starting_structure": "a measured one from the Crystallography Open Database"}, "values": {"mean_charges_e": {"C": 1.75, "H": 0.51, "O": -1.23, "N": -1.33, "Cl": -0.77}, "charges_of_unlike_sites_e": {"C1": 1.77, "C2": 1.77, "C3": 1.71, "H1": 0.6, "H2": 0.6, "H3": 0.48, "H4": 0.5, "H5": 0.48, "H6": 0.49, "H7": 0.51, "H8": 0.52, "H9": 0.52, "N1": -1.33, "N2": -1.33, "N3": -1.36, "N4": -1.34, "N5": -1.3, "N6": -1.31}, "mean_basin_volumes_Å3": {"C": 4.3, "H": 2.7, "O": 20.5, "N": 15.3, "Cl": 33.5}}, "ground_state": {"method": "r²SCAN+rVV10", "program": "our DFT code", "energy_above_hull_meV_per_atom": 20, "magnetic_order": "none"}, "notes_on_the_results": {"notes": ["The remaining notes are on the crystal's structure and ground state.", "Its volume ends 5% smaller than in the measured structure from which it began. The calculation leaves out thermal and zero-point expansion."]}, "run_times": {"this_property": ["Our DFT code, r²SCAN+rVV10 single point with Bader charges (74 atoms, 54 k-points): 29 s on 16 vCPUs (AMD EPYC)."]}}